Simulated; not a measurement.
{"formula": "LiTlNpF6", "space_group": "P-31c", "property": "orbital make-up of the electronic states", "method": {"name": "r²SCAN+U (U = 1 eV on Np), with Löwdin's projections of the states", "program": "dft", "known_error": "We haven't tested it with a U on an f shell, and without a U another choice of orbitals often changes a share by 10 to 60% of itself, and typically moves a centre by 0.1 eV, or by 0.3 for an early metal's d and 0.7 for a metal's p."}, "notes": ["The DFT code projects the states on free atoms' orbitals, made orthogonal by Löwdin's method, and our own script averages over energy, so counts and shares are approximate.", "A shell's centre is the mean energy of the middle 80% of its filled states, over all its element's atoms, and its marks are the means around their 10% and 90% points. Its count includes its share of the bonds, so a formally empty shell has one too.", "What a shell has below the lowest energy that is counted, as in the 2s bands of N, O and F, is left out, so its count can be short.", "Energies are from the valence-band top, and states are counted down to −12 eV, or −17 for Tl 6s. A shell may have gaps between its marks, so its centre is a mean and needn't be a level. Weight in a distant band can pull a mark far out, and the centre too.", "The U lowers the filled states of the shell that it acts on and raises the empty ones, so these figures depend on its size.", "In reality the 5f states of Np are much changed by spin–orbit coupling and by correlation, which are left out, so their figures are only a rough guide.", "The shares of the highest filled and the lowest empty state are means over any states that are degenerate with them. Those within 0.3 eV can differ, since a flatter band nearby can outweigh that state.", "The rest of the states lies in shells that aren't named, such as most elements' outer s, or in no orbital, as between the atoms. Most metals' empty p shells aren't projected on, so their neighbours' counts and shares take in part of that weight.", "The d shell of Np is wide enough to take in part of the neighbours' states, so its weight in the filled states can be too high.", "These states are calculated without spin–orbit coupling, which would split Tl 6p.", "The remaining notes are on the crystal's structure and ground state.", "The ground state's moments on neptunium are the spins alone, without the orbital moments that spin–orbit coupling brings. The real moments on neptunium, and their order, may be quite different, or they may vanish.", "With spin–orbit coupling a gap in r²SCAN+U is usually too narrow, so it needn't be nearer the real one than the gap without.", "r²SCAN+U can choose the wrong magnetic order, or give one to a crystal that really has none."], "caution": "The crystal's structure or ground state is in some doubt; see the notes after the results.", "values": {"filled_shells": {"Tl 6s": {"electrons_per_atom": 1.9, "centre_eV": -2.42, "lower_mark_eV": -5.2, "upper_mark_eV": -1.3}, "Tl 6p": {"electrons_per_atom": 0.3, "centre_eV": -3.99, "lower_mark_eV": -4.8, "upper_mark_eV": -2.9}, "Np 6d": {"electrons_per_atom": 1.2, "centre_eV": -4.47, "lower_mark_eV": -5.0, "upper_mark_eV": -3.5}, "Np 5f": {"electrons_per_atom": 3.6, "centre_eV": -0.8, "lower_mark_eV": -3.8, "upper_mark_eV": 0.0}, "F 2p": {"electrons_per_atom": 5.5, "centre_eV": -3.68, "lower_mark_eV": -4.8, "upper_mark_eV": -2.8}}, "shares_within_0.3_eV_of_the_valence_band_top_percent": {"Np 5f": 87, "F 2p": 12, "the rest": 1}, "shares_within_0.3_eV_of_the_conduction_band_bottom_percent": {"Np 5f": 92, "F 2p": 6, "the rest": 1}, "shares_of_the_highest_filled_state_percent": {"Np 5f": 82, "F 2p": 14, "Tl 6s": 2, "the rest": 3}, "shares_of_the_lowest_empty_state_percent": {"Np 5f": 96, "F 2p": 3, "the rest": 1}, "other_spins_edge_below_the_valence_band_top_eV": 1.2, "other_spins_edge_above_the_conduction_band_bottom_eV": 0.25, "top_and_bottom_have_opposite_spins": false}, "structure": {"cell": {"a": 5.615, "c": 12.063}, "sites": [["Li", "2c", "1/3", "2/3", 0.25], ["Tl", "2b", 0, 0, 0], ["Np", "2d", "2/3", "1/3", 0.25], ["F", "12i", 0.0154, 0.3803, 0.1542]], "relaxed_in": "r²SCAN+U (U = 1 eV on Np)", "starting_structure": "a calculated one from the Alexandria database"}, "ground_state": {"method": "r²SCAN+U", "program": "dft", "energy_above_hull_meV_per_atom": 86, "magnetic_order": "ferromagnetic", "kind_of_order_is_decided_in_this_method": false}, "notes_on_the_results": {"notes": ["The remaining notes are on the crystal's structure and ground state.", "The magnetic order is undecided, since the lowest states are too close to rank with confidence.", "The electrons with a U may settle in several states, and this is the lowest that a search found in this cell."]}, "run_times": {"this_property": ["r²SCAN+U single point with density of states (18 atoms, 75 k-points, 720-point k-mesh for the density of states, spin-polarised): 52 s on 16 vCPUs (Intel Xeon)."]}}